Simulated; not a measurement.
{"formula": "Mg2Zn5", "space_group": "Ibam", "property": "Bader charges", "method": {"name": "r²SCAN, with Bader's analysis of the density", "program": "our DFT code", "known_error": "In our tests on over 100 crystals, our DFT code's and VASP's mean charges of an element differed by 0.01 e in the median, and by about 0.3 e at most, in perchlorates, where our DFT code's match a calculation with all the electrons."}, "notes": ["Sites are numbered by element in the order of the structure's list, and are given only where an element's atoms differ by 0.05 e or more.", "A Bader charge is not an oxidation state: in a salt it's usually smaller, and in an alloy it also counts how the atoms share the space.", "Our own script averages the atoms' charges, and gives any maximum of the density on a bond between two like atoms of a non-metal or metalloid to those atoms.", "Electrons between the atoms, as in an electride, count as an atom's unless the density has a maximum there."], "structure": {"cell": {"a": 6.616, "b": 12.203, "c": 5.604}, "sites": [["Mg", "8j", 0.1734, 0.4063, 0], ["Zn", "4a", 0, 0, 0.25], ["Zn", "8g", 0, 0.2335, 0.25], ["Zn", "8j", 0.2434, 0.6312, 0]], "relaxed_in": "r²SCAN", "starting_structure": "a calculated one from the Alexandria database"}, "values": {"mean_charges_e": {"Mg": 1.55, "Zn": -0.62}, "charges_of_unlike_sites_e": {"Zn1": -0.53, "Zn2": -0.4, "Zn3": -0.88}, "mean_basin_volumes_Å3": {"Mg": 6.6, "Zn": 20.0}}, "ground_state": {"method": "r²SCAN", "program": "our DFT code", "energy_above_hull_meV_per_atom": 73, "magnetic_order": "none"}, "run_times": {"this_property": ["Our DFT code, r²SCAN single point with Bader charges (14 atoms, 432 k-points): 15 s on 16 vCPUs (AMD EPYC)."]}}